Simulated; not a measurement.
{"step": "SiClF* → SiCl* + F*", "face": "Mo₃Si(110)", "about": "Part of a network of reactions for the thermal atomic layer deposition of Mo3Si on itself. The slab was cut from the crystal at rev-vdW-DF2's lattice (a = 4.891 Å), and is 6.7 Å thick, with its lowest 44% of atoms held and Si outermost. In rev-vdW-DF2 it had the lowest surface energy of 15 endings of 5 low-index faces that aren't polar, each in its smallest cell, at chemical potentials midway between those of the film's equilibria with its two neighbouring solids. In rev-vdW-DF2's tests of this slab with Cl, CO and an adatom, a finer k-mesh than the energies' moved an energy of adsorption by up to 0.008 eV (0.5%), a wider cell (where the site was the same) by 0.005 eV (0.3%), and more held layers by 0.05 eV (3.1%), where the percentages are of those energies' mean size.", "method": "Plane-wave PAW DFT in our DFT code. rev-vdW-DF2 made the structures and vibrations, from starts that learned potentials proposed, and r²SCAN+rVV10, optB88-vdW and RPBE are single points on those structures. optB88-vdW is close kin to rev-vdW-DF2, so their agreement shows little, and RPBE has no dispersion, so it binds large fragments too weakly. A star marks what is adsorbed. Each fragment is alone in its cell on a clean face, where a film that grows is crowded and rough. Energies are electronic, with no zero-point energy unless they say so. The slab is Mo48Si24, with its lowest 32 atoms held, in a cell of 1.35 nm² by 22.5 Å, with a dipole correction. Its k-mesh is 2×2 shifted for structures and 3×3 shifted for energies, which are extrapolated from a Gaussian smearing of 0.2 eV. Each energy had a search for lower electronic states. rev-vdW-DF2's also tested for a magnet, and the other methods have spin only where it found one. Wavenumbers are with the slab held still, so by the reduced mass the stretch of a bond to one of its atoms is too low, by up to about half where that atom is much the lighter. Reactants and products are each at their lowest found, and apart, from runs that aren't among those timed here. Atoms count as bonded within 1.22 times the sum of their covalent radii plus 0.1 Å, and hollows of different stacking aren't told apart.", "search": "The learned potential PET-MAD began 18 scans and 40 guesses with the bonds half made, and refined the lowest, which it also tried at 24 other places. Another learned potential climbed from 32 copies of the lowest tops. DFT tried 4 of the lowest paths, and a lower one may exist. Moves between sites and conformers are taken to be faster than the step. One calculator jumped between all these structures, which is the likely cause of any warning on its trajectory's energy.", "known_errors": ["Against 15 barriers of small molecules on Ru, Rh, Ir and NiAl, derived from measurements (three are those of functionals that match molecular beams, one of them RPBE), the mean absolute error was 0.41 eV (46% of the mean size) in rev-vdW-DF2, 0.50 (55%) in r²SCAN+rVV10, 0.35 (39%) in optB88-vdW and 0.16 (18%) in RPBE. On average rev-vdW-DF2 put the 7 from the gas 0.56 eV (77%) too low, the 5 splittings on the surface 0.29 eV (31%) too low and the 3 recombinations 0.28 eV (22%) too high. In rev-vdW-DF2, 29 differences between them of over 0.2 eV (0.87 on average) were 58% off, and 86% had the right sign. So rev-vdW-DF2 missed our pass mark (0.2 eV and 25%, with differences under 50% off and 85% right in sign). RPBE met it. Trends between faces are barely tested. No measured case had a halogen, a precursor or a large ligand, or was on Mo or a silicide.", "A random 162 steps were searched again on PET-MAD alone, about three times as hard and from another seed. In rev-vdW-DF2 its top was over 0.1 eV lower (about 14% of a typical barrier) in 24, and that much higher in 11. Only 10 of the lower ones were converged saddles that lead to the products, and those were at most 0.5 eV lower.", "As a test of the program alone, VASP made r²SCAN+rVV10 single points on the same structures for 1099 steps of smaller fragments without spin. Its barriers differed from our DFT code's by a mean 0.004 eV (0.6% of their mean size), and by at most 0.03."], "outcome": "The top is a saddle that was converged on DFT's forces, with a negative curvature along its mode. DFT relaxations from its two sides gave the structures before and after it. Those could stop at 0.05 eV/Å, so either may be a shelf and no true minimum.", "top_above_the_reactants_eV": {"rev-vdW-DF2": 0.69, "r²SCAN+rVV10": 0.72, "optB88-vdW": 0.71, "RPBE": 0.56, "range": "0.16 eV, 24% of their mean size (0.03 eV without RPBE)"}, "reaction_energy_eV": {"rev-vdW-DF2": 0.15, "r²SCAN+rVV10": 0.14, "optB88-vdW": 0.17, "RPBE": -0.05, "range": "0.22 eV, 173% of their mean size (0.03 eV without RPBE)", "signs": "differ, but only by RPBE's"}, "rates": {"about": "By transition-state theory, at kT/h over the highest in free energy of the top and the two sides, with no tunnelling, diffusion or count of equivalent paths. Where two fragments meet, a constant is per site, and is to be multiplied by both coverages. The adsorbate's atoms vibrate harmonically on a rigid slab, with imaginary modes and those under 50 cm⁻¹ raised to that, which understates the entropy of what is loosely bound.", "°C": [200, 300, 400], "forward": {"rev-vdW-DF2_zero_point_change_to_the_top_eV": -0.02, "rev-vdW-DF2_prefactor_over_the_top_at_300_°C_per_s": "4.4e+12", "log10_rate_constant_per_s": {"rev-vdW-DF2": [5.6, 6.8, 7.7], "r²SCAN+rVV10": [5.2, 6.5, 7.5], "optB88-vdW": [5.3, 6.6, 7.5], "RPBE": [6.9, 7.9, 8.7], "range": [1.7, 1.4, 1.2], "range_without_RPBE": [0.4, 0.3, 0.2]}}, "backward": {"rev-vdW-DF2_zero_point_change_to_the_top_eV": -0.01, "rev-vdW-DF2_prefactor_over_the_top_at_300_°C_per_s": "1.5e+12", "log10_rate_constant_per_s": {"rev-vdW-DF2": [6.6, 7.6, 8.3], "r²SCAN+rVV10": [6.1, 7.1, 7.9], "optB88-vdW": [6.5, 7.5, 8.2], "RPBE": [5.7, 6.9, 7.7], "range": [0.9, 0.7, 0.6], "range_without_RPBE": [0.5, 0.5, 0.4]}}}, "in_rev-vdW-DF2": {"apart": {"SiClF*": "Si to 2 Mo and 1 Si; Cl to 1 Mo", "F*": "F to 1 Si", "SiCl*": "Si to 2 Mo and 2 Si"}, "along_the_path": {"before": {"eV_against_the_top_on_the_structures_mesh": -0.26, "parting_F1–Si2_Å": 1.63, "bonded": "Si to 2 Mo and 2 Si"}, "top": {"eV_against_the_top_on_the_structures_mesh": 0.0, "parting_F1–Si2_Å": 1.84, "bonded": "F to 1 Si; Si to 2 Mo and 2 Si"}, "after": {"eV_against_the_top_on_the_structures_mesh": -0.39, "parting_F1–Si2_Å": 2.89, "bonded": "F to 1 Si; Si to 2 Mo and 2 Si"}}, "at_the_top": {"bonds_to_the_slab_Å": {"F1–Si(s)": [2.0], "Si2–Mo(s)": [2.5, 2.55], "Si2–Si(s)": [2.53, 2.64]}, "own_bonds_Å": {"F1–Si2": 1.84, "Si2–Cl3": 2.07}, "bader_charge_e": -0.58, "bader_charges_e": {"F1": -0.88, "Si2": 1.02, "Cl3": -0.72}, "work_function_eV": {"clean": 4.7, "with_it": 5.07}, "d_band_centre_of_the_bonded_atoms_when_clean_eV": -0.28, "largest_move_of_a_slab_atom_Å": 0.1, "wavenumbers_cm-1": "90i 57 122 129 181 186 246 462 555", "structure_Å": "F1 0.00 0.00 1.97; Si2 1.69 0.51 1.45; Cl3 2.48 0.73 3.36; Si(s) -0.30 -0.08 0.00; Mo(s) 2.14 -0.93 -0.55; Mo(s) 1.33 2.10 -0.51; Si(s) 3.74 1.28 -0.01"}}, "run_times": ["a search for a fragment's poses with the learned potential PET-MAD (75 atoms): 313 s on 16 vCPUs (AMD EPYC).", "a search for a step's saddles with the learned potential PET-MAD (75 atoms): 812 s on 16 vCPUs (AMD EPYC).", "rev-vdW-DF2 search for a saddle and its ends in our DFT code, with the learned potential PET-MAD choosing the steps, 2 runs (75 atoms): 407 to 763 s each on 16 vCPUs (AMD EPYC).", "rev-vdW-DF2 relaxation of a slab in our DFT code (72 atoms): 31 s on 16 vCPUs (AMD EPYC).", "rev-vdW-DF2 single point on a slab in our DFT code, with a search for lower electronic states, 3 runs (72 to 75 atoms): 19 to 345 s each on 16 vCPUs (AMD EPYC).", "r²SCAN+rVV10 single point on a slab in our DFT code, with a search for lower electronic states, 2 runs (72 to 75 atoms): 95 to 172 s each on 16 vCPUs (AMD EPYC).", "optB88-vdW single point on a slab in our DFT code, with a search for lower electronic states, 2 runs (72 to 75 atoms): 30 to 58 s each on 16 vCPUs (AMD EPYC).", "RPBE single point on a slab in our DFT code, with a search for lower electronic states, 2 runs (72 to 75 atoms): 39 to 42 s each on 16 vCPUs (AMD EPYC).", "searches for saddles and their ends with a learned potential, and not DFT (75 atoms): 13 s on one shared H100.", "rev-vdW-DF2 force constants of an adsorbate by finite differences in our DFT code (75 atoms): 342 s on 16 vCPUs (AMD EPYC)."]}